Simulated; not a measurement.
{"formula": "PrScSi", "space_group": "I4/mmm", "property": "plasma frequency and Fermi velocity", "method": {"name": "r²SCAN", "program": "Our DFT code and BoltzTraP2 26.3.1", "known_error": "In our tests on 28 metals, its plasma frequencies missed the measured ones by 13% in the median and were mostly too high, most of all in the magnets Fe and FeSn, at 1.7 and 2.6 times the measured."}, "notes": ["BoltzTraP2 interpolated the bands from 157 irreducible k-points. The sums over the Fermi surface are at 300 K, without spin–orbit coupling. The plasma frequency is Drude's, unscreened. All electrons are taken to have one mean free path λ, which isn't calculated. Correlations that make electrons heavier are left out.", "These are the figures of the magnetic order that is given, and can change much with that order.", "The remaining notes are on the crystal's structure and ground state.", "Pr is calculated as trivalent, with its 4f electrons held in the core, so their moment and levels are left out. Its PAW file is pslibrary's, regenerated with an added f projector that was set by agreement with VASP.", "r²SCAN can give a metal moments that are too large, or that the real one lacks, and can choose the wrong order."], "structure": {"cell": {"a": 4.317, "c": 16.047}, "sites": [["Pr", "4e", 0, 0, 0.1773], ["Sc", "4c", 0, 0.5, 0], ["Si", "4e", 0, 0, 0.3803]], "relaxed_in": "r²SCAN", "starting_structure": "a calculated one from the Materials Project"}, "values": {"plasma_frequency_eV": 2.24, "rms_fermi_velocity_1e5_m_per_s": 3.03, "resistivity_times_mean_free_path_1e-16_ohm_m2": 32.3, "lowest_plasma_frequency_eV": 1.6, "highest_plasma_frequency_eV": 2.49, "resistivity_times_mean_free_path_along_best_axis_1e-16_ohm_m2": 25.7, "resistivity_times_mean_free_path_along_worst_axis_1e-16_ohm_m2": 65.7, "spin_polarisation_of_current_percent": 57}, "ground_state": {"method": "r²SCAN", "program": "our DFT code", "energy_above_hull_meV_per_atom": 0, "magnetic_order_without_4f_moments": "ferromagnetic"}, "notes_on_the_results": {"notes": ["The plasma frequency is 2.49 eV in the ab plane and 1.60 along c, with a root mean square of 2.24.", "The resistivity times λ is 25.7 × 10⁻¹⁶ Ω m² in the ab plane and 65.7 along c, with a harmonic mean of 32.3.", "The mean plasma frequency is 1.98 eV for the majority spin and 1.03 eV for the minority spin, which add in squares. In these sums the two spins have 0.38 and 0.14 states per eV and atom, with root-mean-square velocities of 3.13 and 2.74 × 10⁵ m/s. With one relaxation time, the current's spin polarisation is 57%, in favour of the majority spin."]}, "run_times": {"this_property": ["Our DFT code, r²SCAN single point with band energies, 3 runs (6 atoms, 576 k-points, spin-polarised): from 8 s (bands at 60 k-points) to 16 s (bands at 320 k-points) on 16 vCPUs (AMD EPYC), summing to 36 s.", "BoltzTraP2, band interpolation and Boltzmann transport, 2 runs (6 atoms, 11 bands): 4 s (157 irreducible k-points) and 6 s (60 irreducible k-points) on 4 vCPUs (Intel Xeon).", "Together these used 10 vCPU-minutes."]}}